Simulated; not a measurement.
{"material": "amorphous Zn₃₁Mg₃₀In₂₉Ga₁₀ oxide", "nominal_atomic_percent": {"Ga": 4.56, "In": 13.21, "Mg": 13.67, "O": 54.44, "Zn": 14.12}, "how_its_cells_were_made": "The learned potential PET-MAD-S 1.6 cooled 6 melts of about 101 atoms (starting temperature 3000 to 3400 K) at 67 to 200 K/ps, with its pressure corrected to DFT's, to 45% of their starting temperature, and then to 300 K in a few ps. VASP, in r²SCAN+rVV10 without spin, then relaxed each glass's atoms and volume at 0 K. Springs kept the hot anions from pairing. So fast a quench leaves more disorder than a real glass has, and the composition may really crystallise or unmix.", "cell": "Number 4 of 6. One cell's values scatter about the glass's.", "atoms_in_the_cell": {"Ga": 5, "In": 13, "Mg": 13, "O": 54, "Zn": 14}, "structure": {"method": "A learned potential's quench, last relaxed in r²SCAN+rVV10 by our DFT code.", "cubic_cell_side_angstrom": 10.597, "positions_angstrom": {"Ga": [[3.8, 6.56, 1.75], [5.24, 8.09, 5.41], [0.34, 9.52, 4.81], [1.08, 2.07, 10.35], [9.02, 1.53, 4.81]], "In": [[9.7, 6.14, 5.22], [7.78, 0.55, 7.98], [9.34, 3.88, 2.79], [9.03, 7.32, 1.85], [1.72, 4.54, 8.42], [4.27, 4.7, 6.37], [2.58, 9.69, 7.18], [7.25, 5.99, 7.35], [3.08, 10.32, 10.39], [3.85, 3.95, 3.43], [1.32, 3.52, 5.33], [9.0, 3.15, 10.25], [5.27, 1.03, 5.5]], "Mg": [[1.22, 5.09, 0.8], [9.61, 3.93, 7.33], [1.57, 6.2, 3.43], [4.61, 6.24, 9.24], [6.98, 3.44, 5.67], [2.01, 6.8, 6.33], [7.33, 8.12, 9.88], [3.99, 3.32, 0.37], [6.74, 2.47, 2.4], [1.24, 1.31, 2.85], [10.17, 9.79, 10.18], [0.36, 1.2, 7.53], [1.1, 8.59, 1.87]], "O": [[4.66, 1.85, 9.76], [0.39, 6.69, 1.84], [1.86, 0.88, 8.93], [0.53, 5.17, 6.72], [5.11, 3.16, 4.99], [7.32, 1.45, 6.15], [2.24, 3.56, 10.2], [10.47, 3.73, 1.01], [8.65, 7.58, 6.47], [6.17, 9.43, 6.34], [4.15, 0.53, 7.08], [0.03, 2.92, 8.73], [9.68, 9.26, 1.6], [3.66, 9.03, 8.83], [6.16, 7.24, 8.57], [1.11, 10.59, 6.09], [7.84, 2.82, 3.99], [2.83, 7.74, 2.77], [9.24, 8.09, 9.51], [5.77, 6.33, 5.62], [2.27, 1.27, 1.15], [3.61, 7.02, 0.05], [0.2, 4.74, 4.0], [3.44, 8.35, 5.64], [9.98, 1.71, 3.17], [9.17, 10.2, 4.8], [7.73, 3.78, 1.32], [2.69, 5.05, 2.06], [8.58, 4.91, 8.86], [7.14, 0.63, 1.81], [2.81, 5.28, 4.92], [6.76, 9.93, 9.33], [3.29, 5.93, 7.78], [0.95, 6.0, 9.69], [9.67, 10.42, 8.16], [4.58, 0.03, 3.82], [10.13, 2.38, 6.07], [5.24, 5.64, 2.56], [10.06, 1.14, 0.18], [0.61, 7.62, 4.83], [1.36, 9.98, 3.33], [7.45, 2.06, 9.38], [1.24, 8.08, 7.66], [8.35, 4.76, 6.08], [5.25, 4.65, 10.21], [2.39, 2.47, 3.89], [8.44, 6.06, 3.45], [1.4, 9.13, 0.03], [4.72, 10.21, 1.09], [2.71, 3.24, 7.03], [7.27, 7.05, 0.88], [4.85, 2.73, 2.03], [6.4, 8.39, 3.88], [6.02, 4.16, 7.37]], "Zn": [[7.82, 8.98, 5.34], [2.04, 7.64, 9.51], [3.46, 1.9, 8.23], [6.01, 9.77, 2.55], [6.51, 5.27, 0.94], [6.11, 0.69, 0.01], [5.41, 9.12, 8.15], [3.12, 9.27, 3.88], [9.96, 8.52, 7.66], [9.72, 6.28, 9.45], [3.93, 1.06, 2.27], [9.11, 0.49, 1.87], [5.99, 3.28, 9.07], [6.57, 6.37, 3.72]]}}, "density": {"method": "The volume that VASP's r²SCAN+rVV10 gave after the learned potential's quench.", "known_error": "It was 4% from the measured density (root mean square) in 45 oxide glasses and dense films.", "g_per_cm3": 5.49}, "thermal_conductivity": {"method": "Calculated by the harmonic theory of Allen and Feldman, in r²SCAN+rVV10 without spin, by our plane-wave PAW DFT code. That relaxed the cell's atoms again at its volume, to 0.003 eV/Å, and found its force constants by perturbation theory, at 500 eV and Γ. They were interpolated to 4×4×4 wavevectors, with the long-ranged forces of the Born charges. A mode's diffusivity sums its couplings to the others by the heat flux, and we gave that sum's delta function a Gaussian's standard deviation of 1.1 meV, which is four spacings of the lower half of the modes. The modes have Bose–Einstein statistics, and the structure is frozen at every temperature. Anharmonicity, the long free paths of sound waves, any electrons' heat and a film's interfaces are left out.", "known_error": "It usually reads low, and it failed its check on films. For about 55 bulk oxide glasses at room temperature, it gave a median 0.8 of the measured value, and 0.65 to 1.1 for eight in ten. About a quarter of those were measured as diffusivities, which we multiplied by our own heat capacities. For 19 oxide and nitride films the median was 0.8 too, but that range was 0.5 to 1.6, and it predicted the changes between one laboratory's films no better than assuming none. In–Zn and In–Ga–Zn oxides read 0.45 to 0.75, and no oxide of Hf or Zr could be checked. Other temperatures are nearly unchecked, and the cold values can be much lower still, as Si₃N₄'s was at 100 K.", "cautions": ["Some of these results are doubtful; see the notes after them."], "at_300_k_w_per_m_k": 0.818, "along_x_y_and_z_at_300_k_w_per_m_k": [0.824, 0.791, 0.84], "by_temperature_w_per_m_k": {"100 K": 0.44, "150 K": 0.59, "200 K": 0.695, "250 K": 0.768, "300 K": 0.818, "400 K": 0.879, "500 K": 0.911, "600 K": 0.93}, "notes_on_the_results": {"cautions": ["In this cell, the Bragg reflections are near or over our limit for a glass, so there may be some crystalline order."]}}, "dielectric_response": {"method": "Perturbation theory in r²SCAN+rVV10 by our DFT code, on a shifted 2×2×2 mesh, with the ions' part from the harmonic modes at Γ. One soft mode can dominate that part in a cell.", "known_error": "These weren't themselves checked against measurements. In 356 oxide cells both constants were a median 2% above those of a method in VASP, whose static constant erred by about 25% against measured oxides. That one was 1.6 to 1.8 times too high for five of nine films with much La or Zr, and only 0.4 to 0.6 of the four highest measured constants, those of Nb₂O₅, SrTa₂O₆, LaLuO₃ and a bismuth borate.", "electronic_dielectric_constant": 3.92, "static_dielectric_constant": 11.9, "mean_born_charges_e": {"Ga": 2.9, "In": 3.13, "Mg": 2.02, "O": -2.05, "Zn": 2.08}}, "notes_on_the_results": {"remarks": ["1 of the 6 melts showed Bragg peaks at first, and ended amorphous only when cooled again, faster."]}, "run_times": ["r²SCAN+rVV10 relaxation, perturbation theory with a field and Allen–Feldman sums in our DFT code (99 atoms): 590 s on 16 vCPUs (AMD EPYC)."]}